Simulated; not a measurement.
{"formula": "Ti6IrSn2", "space_group": "P-62m", "property": "plasma frequency and Fermi velocity", "method": {"name": "r²SCAN", "program": "The DFT code and BoltzTraP2 26.3.1", "known_error": "In our tests on 28 metals, its plasma frequencies missed the measured ones by 13% in the median and were mostly too high, most of all in the magnets Fe and FeSn, at 1.7 and 2.6 times the measured."}, "notes": ["BoltzTraP2 interpolated the bands from 770 irreducible k-points. The sums over the Fermi surface are at 300 K, without spin–orbit coupling. The plasma frequency is Drude's, unscreened. All electrons are taken to have one mean free path λ, which isn't calculated. Correlations that make electrons heavier are left out.", "These are the figures of the magnetic order that is given, and can change much with that order."], "caution": "Some of these results are doubtful; see the notes after them.", "structure": {"cell": {"a": 7.613, "c": 3.254}, "sites": [["Ti", "3f", 0.3872, 0, 0], ["Ti", "3g", 0.7459, 0, 0.5], ["Ir", "1a", 0, 0, 0], ["Sn", "2d", "1/3", "2/3", 0.5]], "relaxed_in": "r²SCAN", "starting_structure": "a calculated one from the Alexandria database"}, "values": {"plasma_frequency_eV": 2.52, "rms_fermi_velocity_1e5_m_per_s": 3.12, "resistivity_times_mean_free_path_1e-16_ohm_m2": 28.2, "lowest_plasma_frequency_eV": 1.12, "highest_plasma_frequency_eV": 4.07, "resistivity_times_mean_free_path_along_best_axis_1e-16_ohm_m2": 12.0, "resistivity_times_mean_free_path_along_worst_axis_1e-16_ohm_m2": 87.6}, "ground_state": {"method": "r²SCAN", "program": "dft", "energy_above_hull_meV_per_atom": 37, "magnetic_order": "antiferromagnetic"}, "notes_on_the_results": {"notes": ["The plasma frequency is 1.12 eV in the ab plane and 4.07 along c, with a root mean square of 2.52. On their own k-mesh, these sums have 0.45 states per eV and atom at the Fermi level.", "The resistivity times λ is 87.6 × 10⁻¹⁶ Ω m² in the ab plane and 12.0 along c, with a harmonic mean of 28.2.", "Its free electrons move almost only along one direction. Such a metal often opens a gap by a Peierls distortion, which needs a larger cell or less symmetry than the relaxation allows.", "The remaining notes are on the crystal's structure and ground state.", "Only some starts reach its moments, and DFT often gives such a metal moments that the real one lacks, so this one's may not be real.", "In its magnetic order, a distortion shifts atoms by up to 0.01 Å, which is averaged out in the structure that is given."]}, "run_times": {"this_property": ["r²SCAN single point with band energies, 8 runs (18 atoms, 392 k-points, spin-polarised): from 83 s (bands at 47 k-points) to 4.1 min (bands at 320 k-points) on 16 vCPUs, summing to 23 min.", "BoltzTraP2, band interpolation and Boltzmann transport, 4 runs (18 atoms, 26 bands): from 6 s (47 irreducible k-points) to 13 s (770 irreducible k-points) on 4 vCPUs (AMD EPYC), summing to 35 s.", "Together these used 6.2 vCPU-hours."]}}